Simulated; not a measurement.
{"formula": "C3H7NO4", "space_group": "Pna2_1", "property": "electric field gradients and quadrupole couplings", "method": {"name": "r²SCAN+rVV10", "program": "dft", "known_error": "In our tests on 74 crystals, 83 quadrupole couplings of various elements lay typically 10% from the measured ones, and within 25% four times in five, though small ones can be far off."}, "notes": ["The gradients are for atoms at rest. Vzz is the tensor's principal value of largest size. A coupling is the size of eQVzz/h, for the isotope's tabulated quadrupole moment Q (Stone, IAEA, INDC(NDS)-0833, 2021). A site's number counts its element's sites in the structure's order.", "Our tests had no ²H, and no ¹⁴N in a molecule. Where water or a CH₃, NH₃ or NH₄ group turns, a measured coupling is an average, and can be far smaller.", "The remaining notes are on the crystal's structure and ground state.", "In a crystal of molecules, the gap in r²SCAN+rVV10 was typically 35 to 45% narrower than by G₀W₀ in our tests."], "caution": "Some of these results are doubtful; see the notes after them.", "structure": {"cell": {"a": 10.227, "b": 6.191, "c": 8.189}, "sites": [["C", "4a", 0.0488, 0.1208, 0], ["C", "4a", 0.1857, 0.1407, 0.0694], ["C", "4a", 0.2386, 0.9263, 0.1319], ["H", "4a", 0.0176, 0.9488, 0.59], ["H", "4a", 0.0455, 0.3787, 0.8594], ["H", "4a", 0.0538, 0.0125, 0.895], ["H", "4a", 0.0783, 0.5089, 0.5965], ["H", "4a", 0.1797, 0.8702, 0.2348], ["H", "4a", 0.2299, 0.8086, 0.0329], ["H", "4a", 0.2468, 0.7111, 0.4812], ["O", "4a", -0.0028, 0.325, 0.955], ["O", "4a", 0.1051, 0.2624, 0.3202], ["O", "4a", 0.1305, 0.4454, 0.6854], ["O", "4a", 0.2407, 0.9492, 0.7076], ["N", "4a", 0.183, 0.2972, 0.21]], "relaxed_in": "r²SCAN+rVV10", "starting_structure": "a measured one from the Crystallography Open Database"}, "values": {"sites": {"C1": {"Vzz_1e21_V_per_m2": 3.7, "asymmetry": 0.56}, "C2": {"Vzz_1e21_V_per_m2": 4.1, "asymmetry": 0.16}, "C3": {"Vzz_1e21_V_per_m2": 3.55, "asymmetry": 0.56}, "H1": {"Vzz_1e21_V_per_m2": 2.66, "asymmetry": 0.08, "isotope": "2H", "quadrupole_coupling_size_MHz": 0.184, "highest_NQR_line_MHz": 0.142}, "H2": {"Vzz_1e21_V_per_m2": 3.22, "asymmetry": 0.16, "isotope": "2H", "quadrupole_coupling_size_MHz": 0.222, "highest_NQR_line_MHz": 0.176}, "H3": {"Vzz_1e21_V_per_m2": 2.65, "asymmetry": 0.09, "isotope": "2H", "quadrupole_coupling_size_MHz": 0.183, "highest_NQR_line_MHz": 0.141}, "H4": {"Vzz_1e21_V_per_m2": 3.16, "asymmetry": 0.18, "isotope": "2H", "quadrupole_coupling_size_MHz": 0.219, "highest_NQR_line_MHz": 0.174}, "H5": {"Vzz_1e21_V_per_m2": 2.66, "asymmetry": 0.09, "isotope": "2H", "quadrupole_coupling_size_MHz": 0.184, "highest_NQR_line_MHz": 0.142}, "H6": {"Vzz_1e21_V_per_m2": 2.66, "asymmetry": 0.07, "isotope": "2H", "quadrupole_coupling_size_MHz": 0.184, "highest_NQR_line_MHz": 0.141}, "H7": {"Vzz_1e21_V_per_m2": 2.64, "asymmetry": 0.04, "isotope": "2H", "quadrupole_coupling_size_MHz": 0.182, "highest_NQR_line_MHz": 0.139}, "O1": {"Vzz_1e21_V_per_m2": -15.9, "asymmetry": 0.96, "isotope": "17O", "quadrupole_coupling_size_MHz": 9.87, "highest_NQR_line_MHz": 2.63}, "O2": {"Vzz_1e21_V_per_m2": -22.1, "asymmetry": 0.59, "isotope": "17O", "quadrupole_coupling_size_MHz": 13.7, "highest_NQR_line_MHz": 3.87}, "O3": {"Vzz_1e21_V_per_m2": -16.7, "asymmetry": 0.92, "isotope": "17O", "quadrupole_coupling_size_MHz": 10.3, "highest_NQR_line_MHz": 2.77}, "O4": {"Vzz_1e21_V_per_m2": -22.8, "asymmetry": 0.54, "isotope": "17O", "quadrupole_coupling_size_MHz": 14.1, "highest_NQR_line_MHz": 4.03}, "N": {"Vzz_1e21_V_per_m2": -3.46, "asymmetry": 0.08, "Vzz_axis": "at 62° to its shortest bond (to O)", "isotope": "14N", "quadrupole_coupling_size_MHz": 1.71, "highest_NQR_line_MHz": 1.32}}}, "ground_state": {"method": "r²SCAN+rVV10", "program": "dft", "energy_above_hull_meV_per_atom": 410, "magnetic_order": "none"}, "notes_on_the_results": {"notes": ["Among the atoms of N, Vzz lies along 4 different directions.", "By Löwdin's projections, N's p orbital along the axis of Vzz holds 1.14 electrons, and the two across it 1.04 each on average. These counts move charge from anions to cations, so they compare only between sites with like neighbours, and to about 0.03 electron. In our tests an imbalance of under 0.2 electron followed the gradient poorly.", "Where the asymmetry is near 1, Vzz's sign and axis say little.", "The remaining notes are on the crystal's structure and ground state.", "Its volume ends 7% smaller than in the measured structure from which it began. The calculation leaves out thermal and zero-point expansion."]}, "run_times": {"this_property": ["r²SCAN+rVV10 single point with electric field gradients (60 atoms, 72 k-points): 20 s on 16 vCPUs (AMD EPYC).", "r²SCAN+rVV10 single point (60 atoms, 72 k-points): 30 s on 16 vCPUs (AMD EPYC).", "Together these used 13 vCPU-minutes."]}}